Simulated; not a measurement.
{"formula": "La3YS6", "space_group": "R-3", "property": "effective masses", "method": {"name": "r²SCAN+rVV10 without spin–orbit coupling or phonons, as the bare bands' conductivity masses, averaged over each edge's carriers at 300 K", "program": "The DFT code and BoltzTraP2 26.3.1", "known_error": "In our tests against HSE06 with spin–orbit coupling, r²SCAN's mean masses were 8% off for the electrons of 12 semiconductors and 13% off for the holes of nine, which were mostly too light."}, "notes": ["A carrier's mass is the harmonic mean over directions.", "The distance to the next band is the least at one k-point, among the states within 0.1 eV of the edge.", "Spin–orbit coupling splits a degenerate valence top, and can make the holes' density-of-states mass lighter.", "The remaining notes are on the crystal's structure and ground state.", "The gap in r²SCAN+rVV10 is typically 20 to 30% too narrow, by our tests."], "values": {"electron_mass_mₑ": 2.8, "electron_masses_by_direction_mₑ": {"in the ab plane": 3.2, "along c": 2.3}, "electron_density_of_states_mass_mₑ": 6.2, "effective_density_of_conduction_states_at_300_K_per_cm3": 3.9e+20, "conduction_bottom_at": "Γ", "distance_to_the_next_conduction_band_eV": 0.0, "hole_mass_mₑ": 2.2, "hole_masses_by_direction_mₑ": {"in the ab plane": 1.7, "along c": 5.9}, "hole_density_of_states_mass_mₑ": 3.5, "effective_density_of_valence_states_at_300_K_per_cm3": 1.6e+20, "valence_top_at": "Γ", "distance_to_the_next_valence_band_eV": 0.0}, "structure": {"cell": {"a": 11.959, "c": 13.935}, "sites": [["La", "18f", 0.0475, 0.2698, 0.2012], ["Y", "3a", 0, 0, 0], ["Y", "3b", 0, 0, 0.5], ["S", "18f", 0.0242, 0.2083, 0.4003], ["S", "18f", 0.0308, 0.1909, 0.8807]], "relaxed_in": "r²SCAN+rVV10", "starting_structure": "a calculated one from the Alexandria database"}, "ground_state": {"method": "r²SCAN+rVV10", "program": "dft", "energy_above_hull_meV_per_atom": 64, "magnetic_order": "none"}, "notes_on_the_results": {"notes": ["Two bands meet at the conduction bottom.", "Two bands meet at the valence top."]}, "run_times": {"this_property": ["r²SCAN+rVV10 single point with band energies, 6 runs (20 atoms, 3×3×3 k-mesh): from 12 s (bands at 20 k-points) to 64 s (bands at 320 k-points) on 16 vCPUs (AMD EPYC), summing to 4.1 min.", "r²SCAN+rVV10 single point with band energies (20 atoms, 3×3×3 k-mesh, bands at 1 k-point): 15 s on 4 vCPUs (AMD EPYC).", "BoltzTraP2, band interpolation and Boltzmann transport (20 atoms, 11 bands, 466 irreducible k-points): 17 s on 4 vCPUs (AMD EPYC).", "Together these used 68 vCPU-minutes."]}}